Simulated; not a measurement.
{"formula": "BaYAuTeSe2", "space_group": "Cmcm", "property": "surface energy and band edges", "of": {"face": "(0 1 0)", "termination": "Ba, with 2 Se at 1.39 Å beneath it as cut"}, "method": {"name": "r²SCAN+rVV10 on a slab, with HSE06 for the band edges that are marked so", "program": "dft", "known_error": "In our tests on ten faces, ionisation energies were on average 0.4 eV off in HSE06 and 0.8 in r²SCAN, and up to 1.1 and 1.7 too low (MgO), and seven faces' affinities 0.3 and 0.4 eV off on average, and up to 0.9 and 1.2; the surface energy is untested."}, "notes": ["The band edges are the crystal's own, and leave out the face's states in the gap.", "The cut breaks 8.4 Ba–Te (3.42 Å) bonds per nm², besides 8.4 Ba–Se (3.98 Å) contacts, for the two new faces together.", "The slab is bare and stoichiometric. A learned potential (PET-OMat) chose its cut and starting positions, from which r²SCAN+rVV10 relaxed it, with its middle held. A reconstruction may have been missed.", "The values leave out spin–orbit coupling.", "The remaining notes are on the crystal's structure and ground state.", "Without spin–orbit coupling, a narrow gap in r²SCAN+rVV10 of a compound of Sb, Te, Hg or Tl can be too wide as well as too narrow."], "caution": "Some of these results are doubtful; see the notes after them.", "values": {"surface_energy_J_per_m2": 0.58, "ionisation_energy_eV": 2.55, "electron_affinity_eV": 1.39, "ionisation_energy_hse06_eV": 2.73, "electron_affinity_hse06_eV": 1.18, "gap_at_face_eV": 0.72, "filled_surface_states_above_valence_top_eV": 0.29, "empty_surface_states_below_conduction_bottom_eV": 0.15, "tensile_surface_stress_averaged_over_directions_N_per_m": -0.2, "outer_atoms_move_out_from_slab_middle_A": {"Ba": -0.42}}, "structure": {"cell": {"a": 4.258, "b": 14.599, "c": 11.135}, "sites": [["Ba", "4c", 0, 0.2262, 0.25], ["Y", "4a", 0, 0, 0], ["Au", "4c", 0, 0.5312, 0.25], ["Te", "4c", 0, 0.91, 0.25], ["Se", "8f", 0, 0.3692, 0.5547]], "relaxed_in": "r²SCAN+rVV10", "starting_structure": "a calculated one from the Open Quantum Materials Database", "slab": {"atoms": 36, "thickness_A": 21.9, "surface_cell": {"a": 4.26, "b": 11.14, "gamma": 90.0}}}, "ground_state": {"method": "r²SCAN+rVV10", "program": "dft", "energy_above_hull_meV_per_atom": 96, "magnetic_order": "none"}, "notes_on_the_results": {"notes": ["Relaxed in a learned potential, the crystal itself gains a little by distorting, which may have lowered this surface energy by up to 0.05 J/m²."]}, "run_times": {"this_property": ["The learned potential PET-OMat, first guess at the structure, which DFT may not use (12 atoms): 10 s on 4 vCPUs (AMD EPYC).", "The learned potential PET-OMat, screening and relaxations of candidate slabs, 3 runs (at most 128 atoms): from 39 s (1 face) to 8.5 min (14 faces) on 16 vCPUs (AMD EPYC), summing to 10 min.", "r²SCAN+rVV10 relaxation in a fixed cell, 6 runs (cell with vacuum): from 35 s (24 atoms, 8 k-points, 5 steps) to 2.5 min (48 atoms, 12 k-points, 5 steps) on 16 vCPUs (Intel Xeon), summing to 7.5 min.", "r²SCAN+rVV10 single point, 8 runs: from 12 s (24 atoms, 21 k-points, cell with vacuum) to 2.7 min (72 atoms, 6 k-points, cell with vacuum) on 16 vCPUs, summing to 6.8 min.", "r²SCAN+rVV10 single point, 4 runs: from 25 s (12 atoms, 48 k-points) to 62 s (24 atoms, 8 k-points, cell with vacuum) on 4 vCPUs (Intel Xeon), summing to 2.9 min.", "r²SCAN+rVV10 single point with band energies, 3 runs (cell with vacuum): from 35 s (36 atoms, 21 k-points, bands at 21 k-points) to 3.0 min (48 atoms, 14 k-points, bands at 21 k-points) on 16 vCPUs, summing to 6.5 min.", "r²SCAN+rVV10 single point with band energies, 2 runs (12 atoms, bands at 1 k-point): 15 s (24 k-points) and 31 s (81 k-points) on 4 vCPUs (Intel Xeon).", "HSE06 single point with band energies, 2 runs (12 atoms, 81 k-points, bands at 1 k-point): 37 to 53 s each on 16 vCPUs.", "HSE06 single point, 3 runs (cell with vacuum): from 1.9 min (24 atoms, 8 k-points) to 6.2 min (48 atoms, 4 k-points) on 16 vCPUs (Intel Xeon), summing to 12 min.", "Together these used 12 vCPU-hours.", "These runs were for 3 cuts of its faces together."]}}